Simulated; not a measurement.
{"formula": "Cu2SnCl6", "space_group": "R-3", "property": "band gap", "method": {"name": "HSE06, without phonons or spin–orbit coupling, but for the values that name the coupling", "program": "dft", "known_error": "In our tests on 80 compounds of Cu or Ag, HSE06 missed the measured gap by 0.35 eV on average, and was usually too narrow."}, "notes": ["The change that spin–orbit coupling makes to the gap is from HSE06 made self-consistent with it."], "structure": {"cell": {"a": 6.309, "c": 17.555}, "sites": [["Cu", "6c", 0, 0, 0.2583], ["Sn", "3a", 0, 0, 0], ["Cl", "18f", -0.0159, 0.3127, 0.9182]], "relaxed_in": "r²SCAN+rVV10", "starting_structure": "a calculated one, made by putting other elements into a structure from the Materials Project or the Crystallography Open Database and relaxing it with the learned potential PET-OMat"}, "values": {"band_gap_eV": 2.06, "gap_type": "direct", "valence_top_at": "Γ", "conduction_bottom_at": "Γ", "least_direct_gap_eV": 2.06, "band_gap_with_spin_orbit_eV": 2.0, "least_direct_gap_with_spin_orbit_eV": 2.0}, "ground_state": {"method": "r²SCAN+rVV10", "program": "dft", "energy_above_hull_meV_per_atom": 0, "band_gap_eV": 0.9, "band_gap_with_spin_orbit_eV": 0.83, "magnetic_order": "none"}, "run_times": {"this_property": ["HSE06 single point with band energies (9 atoms, 98 k-points, bands at 2 k-points): 25 s on 16 vCPUs (AMD EPYC).", "HSE06 single point (9 atoms, 25 k-points): 7 s on 16 vCPUs (AMD EPYC).", "HSE06+SOC single point (9 atoms, 25 k-points): 39 s on 16 vCPUs (AMD EPYC).", "Together these used 19 vCPU-minutes."]}}